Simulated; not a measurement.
{"formula": "Au2Zn7", "space_group": "P-3m1", "property": "orbital make-up of the electronic states", "method": {"name": "r²SCAN, with Löwdin's projections of the states", "program": "our DFT code", "known_error": "In our tests on 61 crystals, our DFT code and VASP agreed within 0.05 eV on a centre and 1 point on a share nine times in ten, but another choice of orbitals often changes a share by 10 to 60% of itself, and typically moves a centre by 0.1 eV, or by 0.3 for an early metal's d and 0.7 for a metal's p."}, "notes": ["Our DFT code projects the states on free atoms' orbitals, made orthogonal by Löwdin's method, and our own script averages over energy, so counts and shares are approximate.", "A shell's centre is the mean energy of the middle 80% of its filled states, over all its element's atoms, and its marks are the means around their 10% and 90% points. Its count includes its share of the bonds, so a formally empty shell has one too.", "In our tests against measurement (in arXiv:1505.05245 and arXiv:2007.11150), r²SCAN put the d states of Zn and Cd 1.6 to 3.2 eV too high.", "Energies are from the Fermi level, and states are counted down to −12 eV, or −17 for Zn 3d. A shell may have gaps between its marks, so its centre is a mean and needn't be a level. Weight in a distant band can pull a mark far out, and the centre too.", "Densities of states are of both spins, and are converged to about 5%, except beside narrow peaks and in dips. Those at the Fermi level are averaged over about 0.1 eV, so beside a steep edge they take in its tail.", "These states are calculated without spin–orbit coupling, which would split Au 5d."], "caution": "Some of these results are doubtful; see the notes after them.", "structure": {"cell": {"a": 4.375, "c": 8.027}, "sites": [["Au", "2d", "1/3", "2/3", 0.2247], ["Zn", "1a", 0, 0, 0], ["Zn", "2c", 0, 0, 0.3362], ["Zn", "2d", "1/3", "2/3", 0.5571], ["Zn", "2d", "1/3", "2/3", 0.8913]], "relaxed_in": "r²SCAN", "starting_structure": "a calculated one from the Alexandria database"}, "values": {"filled_shells": {"Au 5d": {"electrons_per_atom": 9.8, "centre_eV": -5.73, "lower_mark_eV": -7.8, "upper_mark_eV": -4.4}, "Zn 3d": {"electrons_per_atom": 10.0, "centre_eV": -8.29, "lower_mark_eV": -8.9, "upper_mark_eV": -7.6}}, "states_at_the_fermi_level_per_eV_per_atom": 0.2, "mean_states_per_eV_per_atom_in_ranges_from_the_fermi_level": {"−1.5 to 0 eV": 0.2, "−0.3 to 0 eV": 0.19, "0 to 0.3 eV": 0.22, "0 to 1.5 eV": 0.29}, "shares_at_the_fermi_level_percent": {"Au 5d": 5, "Zn 3d": 2, "the rest": 94}, "states_at_the_fermi_level_per_eV_per_atom_of_its_element": {"Au 5d": 0.041, "Zn 3d": 0.005}}, "ground_state": {"method": "r²SCAN", "program": "our DFT code", "energy_above_hull_meV_per_atom": 91, "magnetic_order": "none"}, "notes_on_the_results": {"notes": ["Within 1.5 eV of the Fermi level the density of states, per eV and atom and averaged over about 0.1 eV, is highest (0.37) at the upper end of that range. Within 1.5 eV of the Fermi level it is lowest (0.19) at −0.90 eV.", "The rest of the states lies in shells that aren't named, such as most elements' outer s, or in no orbital, as between the atoms. At the Fermi level it is so large that the named shells are a poor description. Most metals' empty p shells aren't projected on, so their neighbours' counts and shares take in part of that weight."]}, "run_times": {"this_property": ["Our DFT code, r²SCAN single point with density of states (9 atoms, 405 k-points, 2,312-point k-mesh for the density of states): 14 s on 16 vCPUs (Intel Xeon)."]}}